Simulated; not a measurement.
{"material": "amorphous Hf₅₂Y₃₇Ti₁₁ oxide", "family": "amorphous high-κ oxides", "design": {"base": "Hf", "second": "Ti", "second_percent": 11, "third": "Y", "third_percent": 37, "fourth": null, "fourth_percent": 0, "nitrogen": 0}, "nominal_atomic_percent": {"Hf": 18.47, "O": 64.48, "Ti": 3.91, "Y": 13.14}, "method": "One cell of this glass, which learned potentials quenched from the melt and DFT then relaxed. One cell's values scatter about the glass's. Springs kept the hot anions from pairing. So fast a quench leaves more disorder than a real glass has, and the composition may really crystallise or unmix. VASP then calculated the cells in r²SCAN+rVV10 at one k-point, without spin. A cell counts as relaxed if no force is over 0.15 eV/Å. A learned potential proposes how the ions follow a strain or a field, and directions in which it slides are pinned. That can leave one cell's modulus a fifth too high. The moduli are Voigt's averages, an upper bound. Neighbours are counted within 1.32 times the cation's usual distance to its three nearest anions, and their means are over the cations. The mean bond length averages each kind of bond's median. The formation energy is from the elements' crystals and molecules, whose runs had their own cutoff and k-meshes, with no correction. The electrons' responses are plain r²SCAN's. The spectrum is of independent electrons on a finer mesh, with the empty bands raised by HSE06's shift. Tauc's line is fitted where α is 30,000 to 200,000 per cm, and no gap is given where it ends well below the cells' lowest transitions. The index is at 633 nm, from ε∞ in a finite field, with that spectrum's dispersion.", "check_against_measurements": {"summary": "Against measurements on dense films and bulk glasses of oxides and oxynitrides, this method's mean error, and its root-mean-square error in a change, were: density 1% low and 5% (45 cases); Young's modulus 18% low and 21% (29 cases); index 1% high and 3% (34 cases); dielectric constant κ 3% low and 37% (76 cases); Tauc gap 13% low and 23% (31 cases, and 1 with no value). Over amorphous materials of all sorts, they were 1% high and 2% for 50 bond lengths, and 1% high and 13% for 53 coordination numbers. No formation energy or thermal conductivity was compared.", "properties": {"density": {"bar": "met", "least_change_taken_as_resolved": "12%"}, "Young's modulus": {"bar": "missed, with an error in a change of 21% (23% among films), against a bar of 11% and 64% for predicting no change", "least_change_taken_as_resolved": "26%"}, "refractive index": {"bar": "missed, with an error in a change of 4.1% among films, against a bar of 3.5% and 19% for predicting no change", "least_change_taken_as_resolved": "7%"}, "dielectric constant κ": {"bar": "missed, with an error in a change of 37% (45% among films), against a bar of 15% and 90% for predicting no change", "least_change_taken_as_resolved": "57%"}, "Tauc gap": {"bar": "missed, with an error in a change of 23%, against a bar of 9% and 39% for predicting no change", "least_change_taken_as_resolved": "26%"}, "mean bond length": {"bar": "missed, with an error in a change of 2.7% among films, against a bar of 2% and 22% for predicting no change", "least_change_taken_as_resolved": "4%"}, "mean coordination number": {"bar": "missed, with an error in a change of 13% (15% among films), against a bar of 10% and 69% for predicting no change", "least_change_taken_as_resolved": "17%"}}}, "atoms_in_the_cell": {"Hf": 19, "O": 67, "Ti": 4, "Y": 14}, "density_g_per_cm3": 7.18, "youngs_modulus_gpa": 127.536, "mean_coordination": 6.351, "mean_bond_length_angstrom": 2.171, "formation_energy_ev_per_atom": -3.747, "static_dielectric_constant": 18.809, "refractive_index": 2.054, "tauc_gap_ev": 4.402, "bulk_modulus_gpa": 116.8, "shear_modulus_gpa": 48.382, "electronic_dielectric_constant": 4.09, "hse06_gap_between_levels_at_gamma_ev": 4.44, "failures": [], "structure_from_the_learned_potential": {"cubic_cell_side_angstrom": 11.103, "positions_angstrom": {"Hf": [[4.113, 0.026, 0.339], [3.775, 7.437, 4.085], [10.154, 10.262, 5.766], [4.73, 6.844, 0.717], [10.147, 2.197, 1.96], [1.688, 8.333, 0.632], [9.897, 2.76, 5.004], [4.243, 5.668, 6.859], [4.108, 2.543, 5.612], [1.303, 7.405, 7.211], [9.751, 4.394, 10.145], [6.83, 4.902, 5.065], [4.29, 2.096, 8.557], [6.723, 9.223, 0.467], [7.645, 5.067, 1.248], [4.937, 3.448, 0.408], [2.306, 5.422, 10.179], [4.976, 10.129, 3.185], [7.617, 7.603, 3.283]], "O": [[5.966, 0.294, 1.445], [2.465, 4.625, 3.218], [0.032, 4.281, 4.183], [9.334, 2.458, 10.198], [7.695, 0.78, 8.437], [8.744, 4.747, 8.499], [2.354, 8.943, 7.931], [7.456, 5.435, 3.215], [9.763, 7.218, 2.893], [5.615, 2.226, 10.045], [10.995, 8.203, 5.712], [8.547, 5.952, 10.788], [4.818, 6.792, 8.345], [11.068, 8.953, 10.962], [5.627, 10.404, 10.206], [10.245, 9.881, 3.779], [4.933, 5.894, 4.888], [2.762, 9.769, 10.93], [9.653, 4.226, 1.235], [8.431, 9.962, 10.7], [4.732, 3.768, 7.325], [6.959, 3.173, 1.014], [1.0, 9.027, 2.417], [3.367, 7.179, 2.171], [5.805, 9.213, 7.124], [1.01, 6.358, 0.37], [5.747, 8.27, 3.932], [3.261, 0.63, 9.468], [0.27, 0.68, 1.166], [1.227, 6.74, 3.775], [7.995, 6.996, 5.22], [2.889, 1.953, 4.032], [6.706, 7.044, 1.535], [11.008, 1.608, 3.681], [0.673, 1.533, 8.843], [5.035, 1.205, 6.875], [8.609, 4.243, 5.666], [8.704, 0.922, 1.471], [3.588, 4.999, 0.587], [9.108, 0.953, 5.884], [5.934, 3.111, 4.834], [0.484, 5.536, 6.409], [10.496, 10.371, 7.844], [0.964, 10.913, 5.656], [2.768, 6.851, 5.798], [4.755, 3.221, 2.408], [8.215, 9.452, 6.053], [10.828, 7.153, 8.376], [3.388, 2.014, 0.716], [6.526, 5.854, 6.869], [6.034, 0.276, 4.316], [8.119, 7.641, 8.09], [3.068, 3.49, 9.548], [5.951, 5.204, 11.025], [8.675, 2.739, 3.379], [2.379, 5.811, 8.18], [3.396, 9.391, 4.264], [1.083, 3.207, 1.518], [3.405, 11.046, 2.283], [5.997, 7.806, 10.327], [0.601, 4.245, 9.792], [4.913, 9.033, 1.358], [2.687, 1.91, 7.062], [2.767, 4.189, 5.832], [7.86, 9.285, 2.222], [3.232, 7.306, 10.493], [10.674, 2.971, 6.843]], "Ti": [[2.881, 3.028, 2.536], [7.123, 8.068, 6.615], [11.05, 8.112, 3.771], [1.489, 5.185, 4.878]], "Y": [[1.556, 11.092, 3.523], [6.87, 0.119, 6.511], [4.389, 8.823, 8.992], [6.731, 1.888, 2.927], [9.881, 10.105, 1.427], [1.452, 1.949, 10.762], [1.416, 3.607, 7.677], [9.704, 1.498, 8.133], [7.47, 1.106, 10.614], [9.746, 8.839, 9.232], [9.45, 5.941, 6.83], [1.71, 11.086, 7.726], [0.403, 5.258, 2.143], [6.865, 6.045, 9.118]]}}, "structure_relaxed_by_dft": {"cubic_cell_side_angstrom": 11.091, "positions_angstrom": {"Hf": [[4.111, 0.036, 0.329], [3.729, 7.42, 4.068], [10.15, 10.256, 5.775], [4.731, 6.851, 0.713], [10.135, 2.204, 1.946], [1.714, 8.316, 0.636], [9.884, 2.765, 4.99], [4.239, 5.656, 6.842], [4.112, 2.523, 5.608], [1.306, 7.384, 7.215], [9.753, 4.41, 10.137], [6.811, 4.893, 5.051], [4.288, 2.092, 8.551], [6.729, 9.204, 0.457], [7.638, 5.062, 1.241], [4.926, 3.443, 0.413], [2.317, 5.412, 10.174], [4.97, 10.109, 3.17], [7.593, 7.592, 3.28]], "O": [[5.955, 0.274, 1.457], [2.458, 4.639, 3.222], [0.022, 4.295, 4.177], [9.345, 2.466, 10.214], [7.684, 0.788, 8.429], [8.727, 4.722, 8.491], [2.346, 8.933, 7.925], [7.424, 5.438, 3.203], [9.75, 7.21, 2.895], [5.578, 2.163, 10.076], [10.996, 8.204, 5.721], [8.532, 5.965, 10.765], [4.803, 6.791, 8.329], [11.067, 8.933, 10.95], [5.632, 10.397, 10.197], [10.242, 9.876, 3.783], [4.918, 5.884, 4.86], [2.805, 9.723, 10.888], [9.638, 4.241, 1.225], [8.439, 9.954, 10.691], [4.716, 3.756, 7.331], [6.95, 3.163, 1.007], [0.985, 9.021, 2.402], [3.324, 7.222, 2.132], [5.802, 9.203, 7.112], [1.014, 6.355, 0.371], [5.719, 8.249, 3.903], [3.217, 0.661, 9.491], [0.272, 0.68, 1.158], [1.246, 6.752, 3.777], [7.971, 6.968, 5.215], [2.896, 1.954, 4.019], [6.713, 7.042, 1.517], [11.002, 1.619, 3.667], [0.67, 1.562, 8.814], [5.032, 1.189, 6.875], [8.593, 4.239, 5.649], [8.683, 0.913, 1.496], [3.578, 4.995, 0.615], [9.096, 0.96, 5.874], [5.932, 3.091, 4.836], [0.496, 5.529, 6.404], [10.485, 10.371, 7.846], [0.963, 10.923, 5.656], [2.762, 6.842, 5.796], [4.75, 3.233, 2.418], [8.217, 9.433, 6.043], [10.825, 7.119, 8.391], [3.373, 2.021, 0.748], [6.5, 5.822, 6.857], [6.018, 0.27, 4.316], [8.119, 7.612, 8.069], [3.093, 3.496, 9.562], [5.938, 5.2, 11.018], [8.676, 2.772, 3.355], [2.389, 5.791, 8.167], [3.384, 9.371, 4.262], [1.063, 3.219, 1.522], [3.391, 11.012, 2.264], [5.993, 7.793, 10.308], [0.61, 4.241, 9.772], [4.928, 9.016, 1.351], [2.699, 1.904, 7.063], [2.776, 4.178, 5.824], [7.853, 9.273, 2.227], [3.245, 7.281, 10.47], [10.657, 2.997, 6.829]], "Ti": [[2.882, 3.033, 2.531], [7.118, 8.06, 6.606], [11.04, 8.109, 3.773], [1.499, 5.174, 4.869]], "Y": [[1.543, 11.087, 3.513], [6.87, 0.122, 6.491], [4.376, 8.818, 8.985], [6.751, 1.865, 2.919], [9.88, 10.082, 1.436], [1.448, 1.955, 10.747], [1.42, 3.605, 7.667], [9.687, 1.525, 8.126], [7.466, 1.096, 10.613], [9.74, 8.819, 9.231], [9.441, 5.912, 6.819], [1.709, 11.075, 7.726], [0.389, 5.274, 2.149], [6.843, 6.038, 9.1]]}}, "run_times": ["melt and quench on the learned potential PET-MAD-S 1.6 (with VASP's single points, to correct its pressure), 6 runs (96 to 104 atoms): 5,627 to 7,060 s each on 4 vCPUs (AMD EPYC).", "r²SCAN+rVV10 relaxation in VASP, 6 runs (96 to 104 atoms): 358 to 845 s each on 16 vCPUs (AMD EPYC, Intel Xeon).", "r²SCAN response to a field in VASP, 4 runs (96 to 104 atoms): 950 to 2,027 s each on 16 vCPUs (AMD EPYC, Intel Xeon).", "r²SCAN+rVV10 force constants in VASP, 4 runs (96 to 104 atoms): 537 to 945 s each on 16 vCPUs (AMD EPYC).", "r²SCAN+rVV10 elastic constants in VASP, 6 runs (96 to 104 atoms): 894 to 3,186 s each on 16 vCPUs (AMD EPYC, Intel Xeon).", "HSE06 levels in VASP, 4 runs (96 to 104 atoms): 209 to 421 s each on 16 vCPUs (AMD EPYC).", "r²SCAN optical spectrum in VASP, 4 runs (96 to 104 atoms): 659 to 1,047 s each on 16 vCPUs (AMD EPYC, Intel Xeon)."]}